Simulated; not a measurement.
{"formula": "Zn4BeS5", "space_group": "I-4m2", "property": "self-trapping of a carrier as a small polaron", "of": {"carrier": "hole"}, "method": {"name": "r²SCAN supercell at one k-point, searched from several distortions in PBEsol, with the carrier's self-interaction avoided by taking its energy from an orbital of the distorted, neutral cell and its forces from a run with a twentieth of it", "program": "VASP 6.6.1, with our DFT code for the permittivities", "known_error": "In 34 cases in oxides and halides, of which only three were free holes, it agreed with measurement on whether a carrier traps itself."}, "notes": ["Only a few of the crystal's bonds and sites were distorted, so a trap elsewhere isn't ruled out.", "The remaining notes are on the crystal's structure and ground state.", "The gap in r²SCAN is typically 20 to 30% too narrow, by our tests."], "values": {"trapping_energy_eV": 0.0}, "structure": {"cell": {"a": 3.726, "c": 26.625}, "sites": [["Zn", "4e", 0, 0, 0.1981], ["Zn", "4e", 0, 0, 0.4057], ["Be", "2a", 0, 0, 0], ["S", "2c", 0, 0.5, 0.25], ["S", "4f", 0, 0.5, 0.042], ["S", "4f", 0, 0.5, 0.6462]], "relaxed_in": "r²SCAN", "starting_structure": "a calculated one, made by putting other elements into a structure from the Materials Project or the Crystallography Open Database and relaxing it with the learned potential PET-OMat"}, "ground_state": {"method": "r²SCAN", "program": "our DFT code", "energy_above_hull_meV_per_atom": 22, "magnetic_order": "none"}, "notes_on_the_results": {"notes": ["The supercell has 90 atoms, and its images lie 11.2 Å apart. In that cell, at one mean-value k-point, away from Γ, VASP relaxed six starting distortions with PBEsol, in which none bound the hole, and then the likeliest of them with r²SCAN. In r²SCAN, at that k-point, the undistorted cell's highest filled orbital is 77% on S and 23% on Zn, counting only what lies within spheres about the atoms.", "No self-trapped hole was found. From the likeliest starting structure it spread too far to count as localised in both functionals, even when the forces that it exerts on the atoms were artificially increased. So the trapping energy is given as 0. A large polaron, wider than the cell, isn't ruled out.", "A starting distortion around a single atom was calculated for S and Zn, and for no other element. A lower state may have been missed, since the starting structures covered two of the three sites of S. The valence-band top is mixed with Zn's 3d levels, which r²SCAN puts too high. That favours a free hole, so a hole that would trap itself may have been missed."]}, "run_times": {"this_property": ["Our DFT code, r²SCAN single point (10 atoms, 49 k-points): 4 s on 4 vCPUs (Intel Xeon 6975P-C).", "Our DFT code, r²SCAN DFPT Γ-point phonons, permittivity and Born charges with their ground state (10 atoms, 49 k-points, further k-points of its own for the field's response): 24 s on 16 vCPUs (AMD EPYC).", "pydefect, finite-size charge corrections, 3 runs: 3 to 4 s each on 4 vCPUs (AMD EPYC), summing to 11 s."]}}